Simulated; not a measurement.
{"formula": "ZnCrFeO4", "space_group": "Fd-3m", "property": "random alloy", "of": {"alloy": "Zn(Cr1-xFex)2O4", "x": 0.5}, "method": {"name": "r²SCAN+U (U = 1 eV on Cr and 2.5 eV on Fe) on a special quasirandom cell of 56 atoms, at 0 K and without the entropy of mixing; the gap is HSE06's without spin–orbit coupling, from that cell's highest filled level to its lowest empty one", "program": "The DFT code, and icet 4.0 for the arrangement", "known_error": "In our tests on 44 magnetic insulators of 3d metals, HSE06 missed the measured gap, mostly an edge of absorption, by 0.7 eV on average, and was usually too wide."}, "notes": ["The gap is that of one small arrangement, whose outermost levels may lie on a few atoms, so it can differ in a larger cell.", "r²SCAN+U can choose the wrong magnetic order for an end member, or give one to a crystal that really has none.", "The distances are means over each shared site's 6 nearest atoms.", "The formation energy is relative to hcp Zn, Cr's fitted energy, Fe's fitted energy and O₂'s fitted energy."], "caution": "Some of these results are doubtful; see the notes after them.", "structure": {"origin_choice": 2, "cell": {"a": 8.392}, "sites": [["Zn", "8a", 0.125, 0.125, 0.125], [{"Cr": 0.5, "Fe": 0.5}, "16d", 0.5, 0.5, 0.5], ["O", "32e", 0.2606, 0.2606, 0.2606]], "relaxed_in": "r²SCAN+U", "starting_structure": "one between the relaxed ZnCr2O4 and ZnFe2O4, both begun in the structure of ZnCr2O4, which is a measured one from the Crystallography Open Database"}, "values": {"band_gap_eV": 3.01, "mixing_energy_meV_per_atom": 4.2, "interaction_parameter_eV_per_shared_site": 0.059, "formation_energy_eV_per_atom": -1.979, "net_spin_moment_μB_per_atom": 0.0, "mean_sizes_of_spin_moments_in_atomic_spheres_μB": {"Cr": 2.45, "Fe": 4.01, "O": 0.1}, "density_g_per_cm3": 5.33, "volume_Å3_per_atom": 10.55, "volume_above_vegards_law_percent": 0.1, "mean_nearest_neighbour_distances_Å": {"Cr–O": 2.0, "Fe–O": 2.03}}, "ground_state": {"method": "r²SCAN+U", "program": "dft", "energy_above_hull_meV_per_atom": 4}, "notes_on_the_results": {"notes": ["Those differ slightly, which adds to the error of any difference between the runs, and can by itself fail a check.", "The cell's spins were started in the antiferromagnetic order that was found for ZnFe2O4. No other start was tried, so a lower state may exist, and a real alloy's spins may be disordered. The mixing energy is taken from each end member's own lowest state, which for ZnCr2O4 is antiferromagnetic.", "The structure is the supercell's average, in ZnCr2O4's symmetry, and the atoms lie up to 0.04 Å from its sites. A learned potential took the relaxation's first steps, and DFT finished it.", "Another structure of this formula, one from the Materials Project in space group Imma, lies 4 meV per atom below the crystal, which counts as a tie, and has nearly the same volume."]}, "run_times": {"this_property": ["r²SCAN+U single point, 8 runs: from 5 s (14 atoms, 4×4×4 k-mesh, light settings) to 15 s (28 atoms, 32 k-points, spin-polarised, light settings) on 4 vCPUs (AMD EPYC), summing to 78 s.", "r²SCAN+U single point (28 atoms, 150 k-points, spin-polarised): 15 s on 16 vCPUs (AMD EPYC).", "r²SCAN+U relaxation, 2 runs (14 atoms, 4×4×4 k-mesh, spin-polarised, 5 steps): 13 to 15 s each on 4 vCPUs (AMD EPYC).", "r²SCAN+U relaxation, 2 runs (28 atoms, 36 k-points, spin-polarised, 5 steps): 12 to 18 s each on 16 vCPUs (AMD EPYC).", "r²SCAN+U single point with band energies, 3 runs (28 atoms, 150 k-points, spin-polarised): from 30 s (bands at 19 k-points) to 41 s (bands at 65 k-points) on 16 vCPUs (AMD EPYC), summing to 1.7 min.", "The learned potential PET-OMat, first guess at the structure, which DFT may not use (14 atoms): 11 s on 4 vCPUs (AMD EPYC).", "r²SCAN+U single point, 8 runs (spin-polarised): from 7 s (14 atoms, 4×4×4 k-mesh, light settings) to 17 s (28 atoms, 32 k-points, light settings) on 4 vCPUs (AMD EPYC), summing to 93 s.", "r²SCAN+U single point, 2 runs (spin-polarised): 23 s (28 atoms, 216 k-points) and 2.9 min (56 atoms, 96 k-points) on 16 vCPUs (AMD EPYC).", "r²SCAN+U relaxation (14 atoms, 4×4×4 k-mesh, spin-polarised, 6 steps): 13 s on 4 vCPUs (AMD EPYC).", "r²SCAN+U relaxation, 3 runs (spin-polarised): from 11 s (28 atoms, 36 k-points, 4 steps) to 1.9 min (56 atoms, 3×3×3 k-mesh, 5 steps) on 16 vCPUs (AMD EPYC), summing to 2.3 min.", "r²SCAN+U single point, 2 runs (14 atoms, 4×4×4 k-mesh): 6 s (light settings) and 19 s (spin-polarised) on 4 vCPUs (AMD EPYC).", "r²SCAN+U single point with band energies, 5 runs (spin-polarised): from 28 s (28 atoms, 216 k-points, bands at 28 k-points) to 6.1 min (56 atoms, 96 k-points, bands at 98 k-points) on 16 vCPUs (AMD EPYC), summing to 16 min.", "The learned potential PET-OMat, relaxations of the shaken end members, with the choice of their supercell (56 atoms): 32 s on 4 vCPUs (Intel Xeon).", "icet and the learned potential PET-OMat, search for a special quasirandom structure, and its relaxation to start DFT from (56 atoms): 32 s on 4 vCPUs (AMD EPYC).", "HSE06 single point with band energies (56 atoms, 12 k-points, bands at 3 k-points, spin-polarised): 2.8 min on 32 vCPUs (AMD EPYC).", "Together these used 8.3 vCPU-hours.", "Its runs, timed or not, include those on its pure end members."]}}